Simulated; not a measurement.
{"formula": "AgSeO4", "space_group": "P-1", "property": "effective masses", "method": {"name": "r²SCAN without spin–orbit coupling or phonons, as the bare bands' conductivity masses, averaged over each edge's carriers at 300 K", "program": "The DFT code and BoltzTraP2 26.3.1"}, "notes": ["A carrier's mass is the harmonic mean over directions.", "The distance to the next band is the least at one k-point, among the states within 0.1 eV of the edge.", "The moments are held in their order, which a real crystal may have lost at 300 K. Another order, even of nearly the same energy, can halve or double a heavy mass.", "Values are capped at 50 mₑ. A heavier mass is only rough, and the interpolation's noise can make it far too light.", "The remaining notes are on the crystal's structure and ground state.", "r²SCAN can choose the wrong magnetic order, or give one to a crystal that really has none."], "caution": "Some of these results are doubtful; see the notes after them.", "values": {"electron_mass_mₑ": 4.2, "electron_masses_by_direction_mₑ": {"at 20° from [11−1]": 1.5, "at 29° from the normal to the bc plane": 19, "at 14° from [1−1−1]": "over 50"}, "electron_density_of_states_mass_mₑ": 10, "effective_density_of_conduction_states_at_300_K_per_cm3": 8e+20, "distance_to_the_next_conduction_band_of_its_spin_eV": 0.11, "hole_mass_mₑ": 4.3, "hole_masses_by_direction_mₑ": {"at 25° from [11−1]": 2.2, "at 2° from [011]": 6.5, "at 12° from the normal to the bc plane": 12}, "hole_density_of_states_mass_mₑ": 6.7, "effective_density_of_valence_states_at_300_K_per_cm3": 4.3e+20, "distance_to_the_next_valence_band_of_its_spin_eV": 0.14}, "structure": {"cell": {"a": 4.879, "b": 4.984, "c": 8.194, "alpha": 74.89, "beta": 84.92, "gamma": 72.32}, "sites": [["Ag", "1a", 0, 0, 0], ["Ag", "1f", 0.5, 0, 0.5], ["Se", "2i", 0.0767, 0.6049, 0.7375], ["O", "2i", 0.1058, 0.2561, 0.7619], ["O", "2i", 0.2216, 0.6353, 0.9046], ["O", "2i", 0.2624, 0.1909, 0.2704], ["O", "2i", 0.2524, 0.6929, 0.5603]], "relaxed_in": "r²SCAN", "starting_structure": "a calculated one from the Open Quantum Materials Database"}, "ground_state": {"method": "r²SCAN", "program": "dft", "energy_above_hull_meV_per_atom": 28, "magnetic_order": "antiferromagnetic"}, "notes_on_the_results": {"notes": ["Electrons: 1.53 mₑ at 20° from [11−1], 19.0 at 29° from the normal to the bc plane and 190 at 14° from [1−1−1], with a harmonic mean of 4.23. Their density-of-states mass, with all bands and valleys, is 10.0 mₑ. At the edge's own wavevector, the next band of its spin lies 0.22 eV higher. Among the states within 0.1 eV of the edge, that vertical distance falls to about 0.11 eV.", "The gap of these bands, 0.70 eV, is well under HSE06's, 2.08, so their edges may be other states than the real ones, or have other shapes.", "The magnetic cell is twice as large as the crystal's primitive cell. That folds the bands, so the next band can be the same one, brought from another wavevector.", "The remaining notes are on the crystal's structure and ground state.", "Another structure of this formula, one built by analogy with a form of CuSeO₄, in space group Pnma, lies 8 meV per atom below the crystal.", "Without a U, the gap in r²SCAN of a compound with moments on an open d shell can be several times too narrow."], "on_the_method": {"known_error": "We have no test on magnets or on bands as narrow as its electrons' and holes', whose masses depend strongly on the functional, and whose real carriers often hop as small polarons."}}, "run_times": {"this_property": ["r²SCAN single point with band energies, 6 runs (24 atoms, 112 k-points, spin-polarised): from 20 s (bands at 2 k-points) to 84 s (bands at 320 k-points) on 16 vCPUs (AMD EPYC), summing to 5.4 min.", "BoltzTraP2, band interpolation and Boltzmann transport (24 atoms, 8 bands, 622 irreducible k-points): 10 s on 4 vCPUs (AMD EPYC).", "Together these used 87 vCPU-minutes."]}}